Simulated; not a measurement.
{"series": "Sb adatoms on faces of Ir", "what_changes": "the face", "about": "These values are gathered from the members' own records, and the series may have further members that aren't given here. A pair of members is compared in the methods that have both. The methods disagree on it if two put it in opposite orders, each by more than any stated margin, and it's otherwise too close to tell if one is within that margin. Signs are counted likewise. A percentage is null where the mean size is within the margin. Agreement between methods doesn't show that they're right.", "quantities": [{"quantity": "barrier for hopping, in the easiest direction, in eV", "methods_and_checks": ["Plane-wave PAW in the DFT code. Sites and paths were searched on a learned potential that was corrected to each member's first method, and were converged in every semilocal one, while any hybrid's values are single points. A barrier for hopping is the highest saddle on the lowest route that was found from the adatom's lowest site to a copy of it, less that site's energy. On flat faces, mostly of metals, r²SCAN+rVV10's barriers have a median error of 26% against 87 measurements, which misses our mark of 20%."], "members": [{"member": "Ir(100)", "r²SCAN+rVV10": 1.117, "PBEsol": 1.099, "RPBE": 0.989}, {"member": "Ir(110)", "note": "Its own record lists a doubt.", "PBEsol": 0.667, "r²SCAN+rVV10": 0.675, "RPBE": 0.58}, {"member": "Ir(111)", "r²SCAN+rVV10": 0.331, "PBEsol": 0.301, "RPBE": 0.287}], "agreement": {"margin": 0.02, "all methods": {"on_each_member's_sign": {"agree": 3, "disagree": 0}, "on_each_pair's_order": {"agree": 3, "disagree": 0}}, "PBEsol against r²SCAN+rVV10": {"on_each_member's_sign": {"agree": 3, "disagree": 0}, "on_each_pair's_order": {"agree": 3, "disagree": 0}, "mean_difference": -0.0187, "mean_absolute_difference_as_percent_of_the_mean_size": 2.6, "mean_absolute_difference_in_changes_between_members_as_percent_of_their_mean_size": 2.8}, "RPBE against r²SCAN+rVV10": {"on_each_member's_sign": {"agree": 3, "disagree": 0}, "on_each_pair's_order": {"agree": 3, "disagree": 0}, "mean_difference": -0.089, "mean_absolute_difference_as_percent_of_the_mean_size": 12.6, "mean_absolute_difference_in_changes_between_members_as_percent_of_their_mean_size": 10.7}}}, {"quantity": "adsorption energy, in eV", "methods_and_checks": ["Plane-wave PAW in the DFT code. Sites and paths were searched on a learned potential that was corrected to each member's first method, and were converged in every semilocal one, while any hybrid's values are single points. An adsorption energy is from the clean slab and the free atom, and is negative where the atom binds. Against 26 measured adsorption energies of metal atoms, nearly all on metals, r²SCAN+rVV10's median error is 26% (0.53 eV; always guessing the measured median gives 15%), and it binds too strongly in 21. That misses our mark of 10%."], "members": [{"member": "Ir(100)", "r²SCAN+rVV10": -5.93, "PBEsol": -6.042, "RPBE": -4.956}, {"member": "Ir(110)", "note": "Its own record lists a doubt.", "PBEsol": -5.934, "r²SCAN+rVV10": -5.692, "RPBE": -4.747}, {"member": "Ir(111)", "r²SCAN+rVV10": -4.819, "PBEsol": -4.97, "RPBE": -3.987}], "agreement": {"margin": 0.02, "all methods": {"on_each_member's_sign": {"agree": 3, "disagree": 0}, "on_each_pair's_order": {"agree": 3, "disagree": 0}}, "PBEsol against r²SCAN+rVV10": {"on_each_member's_sign": {"agree": 3, "disagree": 0}, "on_each_pair's_order": {"agree": 3, "disagree": 0}, "mean_difference": -0.168, "mean_absolute_difference_as_percent_of_the_mean_size": 3.1, "mean_absolute_difference_in_changes_between_members_as_percent_of_their_mean_size": 11.7}, "RPBE against r²SCAN+rVV10": {"on_each_member's_sign": {"agree": 3, "disagree": 0}, "on_each_pair's_order": {"agree": 3, "disagree": 0}, "mean_difference": 0.917, "mean_absolute_difference_as_percent_of_the_mean_size": 16.7, "mean_absolute_difference_in_changes_between_members_as_percent_of_their_mean_size": 12.8}}}]}